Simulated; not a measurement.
{"formula": "TiCo6Al5", "space_group": "Cmmm", "property": "orbital make-up of the electronic states", "method": {"name": "r²SCAN, with Löwdin's projections of the states", "program": "our DFT code", "known_error": "In our tests on 61 crystals, our DFT code and VASP agreed within 0.05 eV on a centre and 1 point on a share nine times in ten, but another choice of orbitals often changes a share by 10 to 60% of itself, and typically moves a centre by 0.1 eV, or by 0.3 for an early metal's d and 0.7 for a metal's p."}, "notes": ["Our DFT code projects the states on free atoms' orbitals, made orthogonal by Löwdin's method, and our own script averages over energy, so counts and shares are approximate.", "A shell's centre is the mean energy of the middle 80% of its filled states, over all its element's atoms, and its marks are the means around their 10% and 90% points. Its count includes its share of the bonds, so a formally empty shell has one too.", "Energies are from the Fermi level, and states are counted down to −12 eV, or −17 for Ti 3d and Al 3p. A shell may have gaps between its marks, so its centre is a mean and needn't be a level. Weight in a distant band can pull a mark far out, and the centre too.", "Densities of states are of both spins, and are converged to about 5%, except beside narrow peaks and in dips. Those at the Fermi level are averaged over about 0.1 eV, so beside a steep edge they take in its tail.", "The rest of the states lies in shells that aren't named, such as most elements' outer s, or in no orbital, as between the atoms. Most metals' empty p shells aren't projected on, so their neighbours' counts and shares take in part of that weight.", "The remaining notes are on the crystal's structure and ground state.", "r²SCAN puts the magnetic metals Cr, Fe and Co too low in energy beside many of their compounds, so one that has been made can seem unstable, most of all where that element is among its competing phases.", "r²SCAN can give a metal moments that are too large, or that the real one lacks, and can choose the wrong order."], "structure": {"cell": {"a": 4.074, "b": 12.224, "c": 5.634}, "sites": [["Ti", "2a", 0, 0, 0], ["Co", "4l", 0, 0.5, 0.2516], ["Co", "8n", 0, 0.1666, 0.2518], ["Al", "2d", 0, 0, 0.5], ["Al", "4i", 0, 0.3321, 0], ["Al", "4j", 0, 0.3338, 0.5]], "relaxed_in": "r²SCAN", "starting_structure": "a calculated one from the Alexandria database"}, "values": {"filled_shells": {"Ti 3d": {"electrons_per_atom": 2.9, "centre_eV": -2.65, "lower_mark_eV": -5.0, "upper_mark_eV": -1.1}, "Co 3d": {"electrons_per_atom": 8.0, "centre_eV": -2.08, "lower_mark_eV": -3.9, "upper_mark_eV": -1.0}, "Al 3p": {"electrons_per_atom": 2.4, "centre_eV": -4.17, "lower_mark_eV": -7.9, "upper_mark_eV": -1.4}}, "states_at_the_fermi_level_per_eV_per_atom": 0.25, "mean_states_per_eV_per_atom_in_ranges_from_the_fermi_level": {"−1.5 to 0 eV": 1.0, "−0.3 to 0 eV": 0.25, "0 to 0.3 eV": 0.28, "0 to 1.5 eV": 0.49}, "shares_at_the_fermi_level_percent": {"Co 3d": 57, "Al 3p": 20, "Ti 3d": 10, "the rest": 13}, "states_at_the_fermi_level_per_eV_per_atom_of_its_element": {"Ti 3d": 0.29, "Co 3d": 0.28, "Al 3p": 0.12}}, "ground_state": {"method": "r²SCAN", "program": "our DFT code", "energy_above_hull_meV_per_atom": 16, "magnetic_order": "antiferromagnetic"}, "notes_on_the_results": {"notes": ["Within 1.5 eV of the Fermi level the density of states, per eV and atom and averaged over about 0.1 eV, is highest (2.28) at −1.40 eV. It stays above half of that from −2.63 to −0.88 eV, which reaches beyond those 1.5 eV. Within 1.5 eV of the Fermi level it is lowest (0.25) at the Fermi level."]}, "run_times": {"this_property": ["Our DFT code, r²SCAN single point with density of states (12 atoms, 567 k-points, 3,468-point k-mesh for the density of states, spin-polarised): 2.7 min on 16 vCPUs (AMD EPYC)."]}}